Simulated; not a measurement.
{"property": "formation energy and charge levels of a defect in a 2D semiconductor or insulator", "host": "monolayer WSe₂ (2H)", "formula": "WSe2", "defect": "an adatom of In", "symbol": "In_ad", "series": ["Adatoms on monolayer WSe₂, with what is put in changing", "Monolayers with In as an adatom, with the host changing", "In_ad in monolayer WSe₂, with the biaxial strain changing"], "method": "Plane-wave PAW DFT in our DFT code, on a free-standing monolayer that repeats only in its plane, with no symmetry and no vibrations. r²SCAN+rVV10 made 87 rough relaxations in a cell of 48 sites at one k-point, from different sites, remade bonds, random moves and net spins, and from the lowest neutral shapes among 120 relaxations in the learned potential PET-MAD and in another. r²SCAN+rVV10 relaxed the lowest few at each charge in the main cell of 108 sites at Γ, and HSE06, which has no dispersion here, relaxed the lowest few of those, and each charge's shape at the next. r²SCAN+rVV10 also tried HSE06's lowest. rev-vdW-DF2 relaxed only r²SCAN+rVV10's lowest, or failing that HSE06's. Each of these three functionals has its own lattice, which is held. Forces were brought under 0.025 eV/Å. The charges from −2 to +2 were tried. The screened hybrid is a single point on HSE06's structure. It is r²SCAN with a share of exact exchange that follows the sheet's calculated screening, from 6% at short range to 100% at long range. Spin–orbit coupling is only in the values that name it, which are single points with any moment along the normal. Each listed charge's lowest state in the main cell was tested by our DFT code's search for lower electronic states. A charged cell is corrected to a lone defect by our own form of the dielectric-slab correction (after Komsa and others, Phys. Rev. X 4, 031044), with r²SCAN+rVV10's static polarisabilities and the far atoms' potentials.", "lab_check_and_known_error": "This kind missed its lab check for levels, sites and ionisation energies, and passed it for the type of doping. The levels were measured by tunnelling in Mo and W dichalcogenides on substrates, while these sheets are free, and are themselves uncertain by 0.1 to 0.35 eV. With spin–orbit shifts added, HSE06's one-electron levels missed 21 measured depths by 0.30 eV on average (14% of the gap, against a mark of 10%), mostly by being shallower, and ordered 87% of clearly different pairs rightly. Its charge transition levels missed 12 by 0.29 eV (15%), the screened hybrid's by 0.27 (14%), and both ordered only 55% rightly. HSE06 had the measured type of doping in 24 of 26 cases, and the site, shape or spin in 10 of 14, some of them measured on thicker crystals, and two hosts' ionisation energies missed by 3% on average. Before doubtful measurements were set aside those were 25 of 29, 10 of 15 and, for three hosts, 6%. No formation energy was checked against a measurement. In r²SCAN+rVV10, and mostly in Mo and W dichalcogenides, a cell about twice as large moved formation energies and levels by 0.02 eV on average (under 1% of the mean energy or gap), though a shallow carrier's can move by 0.2. In that functional VASP repeated 49 formation energies to 0.02 eV on average (0.7% of their mean size), and 99 levels to under 0.01 eV (0.3% of the gap). In 59 cases from across this kind, a search with three times the starts found an HSE06 state that was over 0.1 eV lower (4% of a typical gap) at 10 of 195 charges, by up to 0.85 eV, though at none in a Mo or W dichalcogenide.", "definitions": "A defect counts as named while its guests stay near their sites and no other atom leaves its own by most of a bond. Other defects of the same atoms, such as swaps, weren't searched in full. Charge transition levels are thermodynamic, between the lowest shapes and spins found at each charge, and include the weakly screened energy of charging a sheet in vacuum. Of the band gaps, only the screened hybrid's and G₀W₀'s have that energy too, so a level just beyond another method's edge (a negative depth) can be inside a free sheet's gap. The screened hybrid's depths can be a few tenths of an eV too large, as its gap is mostly wider than G₀W₀'s and lacks spin–orbit coupling. A substrate or a dielectric would narrow the gap, and make donors and acceptors shallower. A carrier spreads over the cell if its mean weight on the outer half of the atoms is over 60% of that on all. A charge that is only such a carrier isn't counted, and a method that doesn't hold a charge has no value for its levels. A defect that is positive at mid-gap acts as a donor, and one that is negative as an acceptor, while a neutral one may still be a deep trap. There two charges are given where a level lies within 0.1 eV, and a neutral defect's spread carrier counts as given up. The screening length is 2π times the in-plane polarisability. One-electron levels are Kohn–Sham eigenvalues above that method's valence band, aligned by the far atoms with no charge correction. They're among the ten bands on either side of the last filled one, less those that spread over the cell. Without spin or spin–orbit coupling each holds two electrons. HSE06's solid reservoirs have r²SCAN+rVV10's cells, which are scaled to its own minimum unless they hold layers, chains or molecules. In a limit that is rich in one of the host's elements, the monolayer sets the other's, and no further compound is considered. A method in which the monolayer is unstable against its elements has no such limits. Heights count from the bent sheet, and nearest atoms are in Å from the defect's middle, with z along the normal. Moments are Hirshfeld's. A small v is a vacancy.", "notes": ["In_ad(-1) has another spin within 0.05 eV in HSE06, so its spin is undecided.", "At the charge +2, r²SCAN+rVV10 didn't hold a further hole at the defect.", "At the charge -2, r²SCAN+rVV10 didn't hold a further electron at the defect.", "In the screened hybrid the charge -1 is stable over less than 0.15 eV, which is within the method's error."], "host_values": {"lattice_constants_Å": {"HSE06": [3.287], "r²SCAN+rVV10": [3.299], "rev-vdW-DF2": [3.304]}, "bonds_in_HSE06_Å": {"W–Se": [2.52]}, "band_gap_eV": {"HSE06": 2.08, "screened hybrid": 2.58, "r²SCAN+rVV10": 1.7, "rev-vdW-DF2": 1.6, "r²SCAN+rVV10 with spin–orbit coupling": 1.41, "G₀W₀ from r²SCAN, on HSE06's structure": 2.35}, "valence_band_from_the_vacuum_eV": {"HSE06": -5.47, "screened hybrid": -5.77, "r²SCAN+rVV10": -5.34, "rev-vdW-DF2": -5.31, "r²SCAN+rVV10 with spin–orbit coupling": -5.09}, "static_screening_length_in_r²SCAN+rVV10_Å": 44.1, "formation_energy_eV_per_formula_unit": {"HSE06": -1.94, "r²SCAN+rVV10": -1.62, "rev-vdW-DF2": -1.48}}, "formation_energy_when_neutral_eV": {"from solid In (I4/mmm)": {"HSE06": 1.76, "r²SCAN+rVV10": 1.72, "rev-vdW-DF2": 1.46}}, "energy_released_as_the_free_neutral_atom_joins_the_sheet_eV": {"HSE06": 0.55, "r²SCAN+rVV10": 0.93, "rev-vdW-DF2": 0.96}, "charge_with_the_Fermi_level_at_mid_gap": {"HSE06": "+1", "screened hybrid": "+1", "r²SCAN+rVV10": "+1", "rev-vdW-DF2": "+1"}, "charges_stable_within_the_gap": {"HSE06": [1, 0], "screened hybrid": [1, 0, -1]}, "charge_transition_levels": [{"transition": "(+1/0)", "from_the_vacuum_eV": {"HSE06": -3.98, "screened hybrid": -4.06, "r²SCAN+rVV10": -4.1, "rev-vdW-DF2": -4.27, "r²SCAN+rVV10 with spin–orbit coupling": -4.13}, "above_the_valence_band_eV": {"HSE06": 1.49, "screened hybrid": 1.71, "r²SCAN+rVV10": 1.24, "rev-vdW-DF2": 1.04, "r²SCAN+rVV10 with spin–orbit coupling": 0.96}, "below_the_conduction_band_eV": {"HSE06": 0.58, "screened hybrid": 0.87, "r²SCAN+rVV10": 0.46, "rev-vdW-DF2": 0.56, "r²SCAN+rVV10 with spin–orbit coupling": 0.45}}, {"transition": "(0/-1)", "from_the_vacuum_eV": {"HSE06": -3.18, "screened hybrid": -3.25, "r²SCAN+rVV10": -3.32, "rev-vdW-DF2": -3.48, "r²SCAN+rVV10 with spin–orbit coupling": -3.33}, "above_the_valence_band_eV": {"HSE06": 2.3, "screened hybrid": 2.52, "r²SCAN+rVV10": 2.03, "rev-vdW-DF2": 1.84, "r²SCAN+rVV10 with spin–orbit coupling": 1.76}, "below_the_conduction_band_eV": {"HSE06": -0.22, "screened hybrid": 0.06, "r²SCAN+rVV10": -0.33, "rev-vdW-DF2": -0.24, "r²SCAN+rVV10 with spin–orbit coupling": -0.35}}], "agreement_of_the_methods": "HSE06, r²SCAN+rVV10 and rev-vdW-DF2 agree on the sign of the formation energy from the elements, and span 0.30 eV, or 17% of the largest. HSE06, screened hybrid, r²SCAN+rVV10 and rev-vdW-DF2 agree on its charge at mid-gap. From the vacuum, the 4 functionals' (+1/0) levels span 0.29 eV, or 14% of HSE06's gap. From the vacuum, the 4 functionals' (0/-1) levels span 0.30 eV, or 14% of HSE06's gap.", "states": [{"charge": 1, "method": "HSE06", "net_spin_μB": 0, "structure": "One In lies 2.40 Å beyond the sheet's outer plane of atoms, in line with a site of W along the normal, with 3 Se at 3.08 Å.", "Bader_charges_e": ["In +0.75"], "one_electron_levels_in_the_gap_eV": {"HSE06": ["2.02 (×2): empty, 40% on Se, 40% on W, 21% on In", "2.07: empty, 54% on W, 32% on Se, 14% on In"], "r²SCAN+rVV10 with spin–orbit coupling": ["1.31 (×2): empty"]}, "charge_correction_eV": 0.93, "nearest_atoms": ["In 0.00 0.00 4.08", "Se 0.00 1.93 1.68", "Se 1.67 -0.97 1.68", "Se -1.67 -0.97 1.68", "W 0.00 0.00 0.04"], "next_states_found": [{"higher_by_eV": {"HSE06": 0.12}, "net_spin_μB": 0, "structure": "One In lies 2.50 Å beyond the sheet's outer plane of atoms, in a hollow, with 3 Se at 3.15 Å."}]}, {"charge": 0, "method": "HSE06", "net_spin_μB": 1, "structure": "One In lies 2.52 Å beyond the sheet's outer plane of atoms, bridging two atoms, with 2 Se at 3.02 Å.", "largest_moments_μB": ["In 0.36", "W 0.11", "W 0.05", "W 0.05"], "Bader_charges_e": ["In +0.45"], "one_electron_levels_in_the_gap_eV": {"HSE06": ["1.70: up, filled, 34% on In, 33% on Se, 32% on W"], "r²SCAN+rVV10 with spin–orbit coupling": ["1.23: filled"]}, "nearest_atoms": ["In 0.00 0.00 4.19", "Se 1.01 -1.32 1.66", "Se -0.64 1.53 1.66", "Se -2.29 -1.32 1.69", "Se 2.64 1.53 1.69"]}, {"charge": -1, "method": "HSE06", "net_spin_μB": 0, "structure": "One In lies 2.40 Å beyond the sheet's outer plane of atoms, bridging two atoms, with 2 Se at 2.94 Å.", "Bader_charges_e": ["In +0.47"], "one_electron_levels_in_the_gap_eV": {"HSE06": ["1.52: filled, 48% on W, 39% on Se, 14% on In"], "r²SCAN+rVV10 with spin–orbit coupling": ["1.10 (×2): filled"]}, "charge_correction_eV": 0.71, "nearest_atoms": ["In 0.00 0.00 4.07", "Se 0.58 -1.58 1.65", "Se -1.08 1.29 1.65", "Se 2.17 1.25 1.84", "Se -2.73 -1.58 1.68"], "next_states_found": [{"higher_by_eV": {"HSE06": 0.05}, "net_spin_μB": 2, "structure": "One In lies 2.49 Å beyond the sheet's outer plane of atoms, bridging two atoms, with 2 Se at 2.99 Å."}]}], "lowest_neutral_shapes_of_the_search": [{"method": "r²SCAN+rVV10, roughly, in the small cell", "above_the_lowest_eV": 0.0, "net_spin_μB": 1, "structure": "One In lies 2.43 Å beyond the sheet's outer plane of atoms, bridging two atoms, with 2 Se at 2.94 and 2.99 Å."}, {"method": "r²SCAN+rVV10, roughly, in the small cell", "above_the_lowest_eV": 0.01, "net_spin_μB": 1, "structure": "One In lies 2.35 Å beyond the sheet's outer plane of atoms, leaning from its nearest atom, with 1 Se at 2.86 Å."}], "run_times": ["r²SCAN+rVV10 single point in our DFT code (48 atoms): 18 s on 4 vCPUs (AMD EPYC).", "r²SCAN+rVV10 rough relaxations of the search, up to eight in turn, in our DFT code, 19 runs (49 atoms): 46 to 24,947 s each on 4 vCPUs (AMD EPYC, Intel Xeon).", "relaxations with a learned potential, and not DFT (49 atoms): 7 s on one shared H100.", "relaxations with the learned potential PET-MAD, and not DFT (49 atoms): 82 s on 16 vCPUs (Intel Xeon).", "r²SCAN+rVV10 single point in our DFT code, 5 runs (108 to 109 atoms): 36 to 70 s each on 16 vCPUs (AMD EPYC).", "r²SCAN+rVV10 relaxation in our DFT code, 13 runs (109 atoms): 48 to 1,761 s each on 16 vCPUs (AMD EPYC, AMD EPYC 9755, Intel Xeon).", "HSE06 single point in our DFT code (108 atoms): 14 s on one H200.", "HSE06 relaxation in our DFT code, 9 runs (109 atoms): 11 to 31 s each on one H200.", "HSE06 search for a lower electronic state in our DFT code, 3 runs (109 atoms): 42 to 54 s each on one H200.", "r²SCAN+rVV10 search for a lower electronic state in our DFT code, 3 runs (109 atoms): 257 to 438 s each on 16 vCPUs (AMD EPYC).", "screened hybrid single point in our DFT code (108 atoms): 24 s on one H100.", "screened hybrid single point with a search for a lower electronic state in our DFT code, 2 runs (109 atoms): 40 to 131 s each on one H100.", "rev-vdW-DF2 single point in our DFT code (108 atoms): 27 s on 16 vCPUs (AMD EPYC).", "rev-vdW-DF2 relaxation with a search for a lower electronic state in our DFT code, 3 runs (109 atoms): 49 to 226 s each on 16 vCPUs (AMD EPYC).", "r²SCAN+rVV10 spin–orbit single point in our DFT code (108 atoms): 14 s on one H100.", "r²SCAN+rVV10 spin–orbit single point with a search for a lower electronic state in our DFT code (109 atoms): 19 s on one H100.", "r²SCAN+rVV10 spin–orbit single point with a search for a lower electronic state in our DFT code, 2 runs (109 atoms): 21 to 39 s each on one H200.", "HSE06 search for a lower electronic state in our DFT code (109 atoms): 54 s on one H100.", "screened hybrid single point with a search for a lower electronic state in our DFT code (109 atoms): 48 s on one H200."]}